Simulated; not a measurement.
{"formula": "Sr2CaMg3", "space_group": "P4/mmm", "property": "plasma frequency and Fermi velocity", "method": {"name": "r²SCAN", "program": "The DFT code and BoltzTraP2 26.3.1", "known_error": "In our tests on 28 metals, its plasma frequencies missed the measured ones by 13% in the median and were mostly too high, most of all in the magnets Fe and FeSn, at 1.7 and 2.6 times the measured."}, "notes": ["BoltzTraP2 interpolated the bands from 4232 irreducible k-points. The sums over the Fermi surface are at 300 K, without spin–orbit coupling. The plasma frequency is Drude's, unscreened. All electrons are taken to have one mean free path λ, which isn't calculated. Correlations that make electrons heavier are left out."], "values": {"plasma_frequency_eV": 4.81, "rms_fermi_velocity_1e5_m_per_s": 5.99, "resistivity_times_mean_free_path_1e-16_ohm_m2": 13.9, "lowest_plasma_frequency_eV": 4.71, "highest_plasma_frequency_eV": 4.85, "resistivity_times_mean_free_path_along_best_axis_1e-16_ohm_m2": 13.7, "resistivity_times_mean_free_path_along_worst_axis_1e-16_ohm_m2": 14.5}, "structure": {"cell": {"a": 4.117, "c": 12.418}, "sites": [["Sr", "2g", 0, 0, 0.3266], ["Ca", "1a", 0, 0, 0], ["Mg", "1d", 0.5, 0.5, 0.5], ["Mg", "2h", 0.5, 0.5, 0.1484]], "relaxed_in": "r²SCAN", "starting_structure": "a calculated one from the Alexandria database"}, "ground_state": {"method": "r²SCAN", "program": "dft", "energy_above_hull_meV_per_atom": 38, "magnetic_order": "none"}, "notes_on_the_results": {"notes": ["The plasma frequency is 4.85 eV in the ab plane and 4.71 along c, with a root mean square of 4.81. On their own k-mesh, these sums have 0.86 states per eV and atom at the Fermi level.", "The resistivity times λ is 13.7 × 10⁻¹⁶ Ω m² in the ab plane and 14.5 along c, with a harmonic mean of 13.9."]}, "run_times": {"this_property": ["r²SCAN single point with band energies, 2 runs (6 atoms, 196 k-points): 13 s (bands at 105 k-points) and 14 s (bands at 50 k-points) on 4 vCPUs (AMD EPYC).", "r²SCAN single point with band energies, 10 runs (6 atoms, 196 k-points): from 5 s (bands at 320 k-points) to 25 s (bands at 2,116 k-points) on 16 vCPUs (AMD EPYC), summing to 2.2 min.", "BoltzTraP2, band interpolation and Boltzmann transport, 5 runs (6 atoms): from 9 s (6 bands, 105 irreducible k-points) to 28 s (7 bands, 1,598 irreducible k-points) on 4 vCPUs (AMD EPYC), summing to 70 s.", "BoltzTraP2, band interpolation and Boltzmann transport (6 atoms, 7 bands, 4,232 irreducible k-points): 78 s on 32 vCPUs (Intel Xeon).", "Together these used 84 vCPU-minutes."]}}